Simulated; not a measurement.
{"material": "amorphous SnO₂ on monolayer MoS₂", "family": "amorphous insulators on monolayer channels", "design": {"channel": "MoS2", "host": "Sn", "guest": "Sn", "share": 0.3, "nitrogen": 0}, "what": "one periodic stack of amorphous SnO₂ and monolayer MoS₂, with two interfaces", "formula": "Mo12Sn40H8O84S24", "method": "A stack is periodic, with one perfect trigonal prismatic sheet of 12 formula units between the two faces of a film of the insulator. The film was melted and quenched alone by the learned potential PET-MAD, with every mass set to 25 u, and four hydrogens on each face, which extra anions balance (two H₂O in an oxide). Restraints kept it within 21 Å, the anions apart, and each hydrogen on an anion near its face. That potential, with D3's dispersion, laid the sheet on the film and set the stack's height. Then r²SCAN+rVV10 relaxed its atoms for up to about eight steps at Γ, and r²SCAN at one other k-point lined up the sheet and the film's middle by the potentials at their atoms. The insulator's edges are medians over 6 cells of the glass alone, which PET-MAD quenched and r²SCAN relaxed. They are from PBE0 with 1/ε∞ of exact exchange, in one snapshot of PET-MAD's zero-point and 300 K vibrations. The sheet is cut from the 2H crystal, as r²SCAN+rVV10 relaxes that. Its edges are the free sheet's in HSE06, each moved as spin–orbit coupling moves r²SCAN's. The code is our DFT code, but for the crystal, the spin–orbit shifts and the glass's ε∞, which are VASP's.", "check_against_measurements": {"summary": "This method failed its check, against 20 barriers for holes by photoemission on MoS₂ and WS₂ of one or more layers. A change of insulator was 1.31 eV off (root mean square), where 0.5 was allowed and predicting no change gives 1.28. The values were 1.0 eV off, and the worst, one each of TiO₂ and ZnO, 2.5 eV. Three changes of channel on silica were 0.95 eV off, against 0.57. Six conduction edges by internal photoemission were from 0.4 eV too low to 1.4 eV too high. These figures are from before hydrogen was tethered to the anions in the melt. The channel's gap, which the barrier for electrons subtracts, is unchecked, as are the density, the permittivity and the bonds.", "properties": {}}, "caveats": ["The barriers rest on the dipoles of the film's faces, which the potential and the assumed amount of hydrogen set, and the standard errors leave that out. The potential feels no long-range field, and nothing keeps a film unpolarised. So a stack's barriers are for the film's middle, between faces whose own can differ by 2 eV. An insulator that is grown on a sheet may meet it quite differently, and its screening of the sheet's gap isn't included.", "A stack has a gap if r²SCAN gives it over 0.3 eV at its one k-point. The others are averaged in, and the mean is unsound if they are the majority.", "By our own rule, a cell is partly crystallised if its cations' strongest Bragg peak is over half a perfect crystal's. Glassy ones have 0.15 to 0.4 of it, and some lie between.", "The hybrid's gaps of these glasses can miss those of real films by about 2 eV either way. Silica's is 9.9 eV against a measured 8.9 (Afanas'ev and Stesmans, 2000).", "The quick quench leaves defects in some films, such as molecules of water, or silicon with under four anions."], "this_stack": {"electron_barrier_ev": -1.522, "hole_barrier_ev": 2.323, "r2scan_gap_at_one_k_point_ev": 0.618}, "mean_of_all_stacks": {"electron_barrier_ev": -1.781, "hole_barrier_ev": 2.582, "percent_with_a_gap": 81.25}, "partly_crystallised": false, "strongest_bragg_peak_of_the_cations": 0.304, "closest_pair_across_without_hydrogen": {"atoms": "S–O", "angstrom": 2.99}, "hydrogens_on_no_anion": 0, "oxygens_with_two_or_more_hydrogens": 0, "quench_ps": 15.6, "structure_from_learned_potential": {"lattice_angstrom": [[11.0, 0.0, 0.0], [-5.5, 9.526, 0.0], [0.0, 0.0, 25.238]], "sites_fractional": [["Mo", 0.1371, 0.6393, 0.05], ["S", 0.8039, 0.3062, 0.9884], ["S", 0.8025, 0.3055, 0.111], ["Mo", 0.3018, 0.9703, 0.049], ["S", 0.9704, 0.6389, 0.9882], ["S", 0.9699, 0.6394, 0.1116], ["Mo", 0.1375, 0.1386, 0.0505], ["S", 0.8024, 0.8046, 0.9879], ["S", 0.8012, 0.8042, 0.1108], ["Mo", 0.3033, 0.4723, 0.0502], ["S", 0.9711, 0.1413, 0.9899], ["S", 0.9687, 0.1382, 0.1113], ["Mo", 0.4685, 0.8046, 0.0492], ["S", 0.1371, 0.4726, 0.9886], ["S", 0.1375, 0.4736, 0.112], ["Mo", 0.4692, 0.3051, 0.0497], ["S", 0.1355, 0.9725, 0.9879], ["S", 0.1367, 0.9712, 0.1115], ["Mo", 0.6353, 0.6383, 0.0494], ["S", 0.3023, 0.3055, 0.9886], ["S", 0.3041, 0.306, 0.112], ["Mo", 0.801, 0.9706, 0.0496], ["S", 0.4685, 0.6375, 0.9879], ["S", 0.47, 0.6398, 0.1113], ["Mo", 0.635, 0.1374, 0.0494], ["S", 0.3021, 0.8041, 0.9876], ["S", 0.3036, 0.8062, 0.1112], ["Mo", 0.803, 0.4728, 0.0498], ["S", 0.469, 0.1386, 0.9876], ["S", 0.467, 0.1361, 0.1101], ["Mo", 0.9694, 0.8052, 0.0497], ["S", 0.6362, 0.4723, 0.9881], ["S", 0.636, 0.4729, 0.1112], ["Mo", 0.9706, 0.3074, 0.0505], ["S", 0.6357, 0.9715, 0.9875], ["S", 0.6342, 0.9707, 0.1109], ["O", 0.3442, 0.6899, 0.645], ["O", 0.8273, 0.9591, 0.4034], ["O", 0.583, 0.8855, 0.8191], ["O", 0.1268, 0.7421, 0.5659], ["Sn", 0.4549, 0.0499, 0.6911], ["O", 0.1332, 0.4261, 0.6054], ["O", 0.1171, 0.6379, 0.77], ["O", 0.4732, 0.0033, 0.5484], ["Sn", 0.6456, 0.039, 0.5116], ["Sn", 0.7765, 0.1086, 0.6971], ["Sn", 0.7979, 0.0101, 0.8297], ["O", 0.1256, 0.2072, 0.5664], ["Sn", 0.0785, 0.7737, 0.8079], ["Sn", 0.6189, 0.379, 0.2705], ["O", 0.6232, 0.4644, 0.4709], ["O", 0.7962, 0.5554, 0.2559], ["O", 0.8147, 0.4402, 0.4043], ["O", 0.0564, 0.1238, 0.4505], ["O", 0.6177, 0.0781, 0.6462], ["O", 0.9121, 0.6811, 0.8537], ["O", 0.5921, 0.269, 0.204], ["O", 0.527, 0.2614, 0.6674], ["O", 0.9105, 0.9844, 0.8832], ["O", 0.7827, 0.5067, 0.6518], ["O", 0.6905, 0.8875, 0.2847], ["Sn", 0.8777, 0.9215, 0.4758], ["Sn", 0.5291, 0.4452, 0.6839], ["O", 0.9028, 0.1333, 0.7635], ["O", 0.8262, 0.3116, 0.6827], ["O", 0.9208, 0.1542, 0.6382], ["O", 0.4022, 0.7146, 0.5505], ["Sn", 0.1272, 0.2751, 0.6556], ["Sn", 0.9036, 0.8689, 0.7199], ["O", 0.0974, 0.1408, 0.223], ["O", 0.6984, 0.4158, 0.7629], ["O", 0.6266, 0.1119, 0.7557], ["Sn", 0.3638, 0.4338, 0.8171], ["O", 0.6187, 0.0232, 0.3568], ["Sn", 0.6824, 0.2246, 0.386], ["O", 0.168, 0.1341, 0.346], ["Sn", 0.7385, 0.6983, 0.2654], ["Sn", 0.2213, 0.2782, 0.4937], ["O", 0.3516, 0.4274, 0.3206], ["O", 0.0773, 0.6301, 0.4566], ["Sn", 0.3322, 0.8316, 0.5874], ["Sn", 0.6427, 0.5493, 0.5457], ["Sn", 0.3541, 0.5417, 0.5968], ["O", 0.9136, 0.1421, 0.3106], ["Sn", 0.9672, 0.6851, 0.6204], ["O", 0.6851, 0.2508, 0.3056], ["O", 0.853, 0.6093, 0.5527], ["O", 0.7901, 0.8334, 0.7916], ["O", 0.5679, 0.5736, 0.6165], ["O", 0.3647, 0.0687, 0.7573], ["Sn", 0.5122, 0.2539, 0.4858], ["O", 0.3259, 0.3642, 0.4248], ["O", 0.1097, 0.1085, 0.6943], ["O", 0.0686, 0.361, 0.4946], ["Sn", 0.6381, 0.8383, 0.3663], ["O", 0.9043, 0.6822, 0.7488], ["O", 0.7744, 0.1094, 0.2151], ["O", 0.5643, 0.6013, 0.8265], ["Sn", 0.3813, 0.2868, 0.3628], ["O", 0.8034, 0.1823, 0.8569], ["O", 0.5229, 0.1324, 0.8519], ["O", 0.3368, 0.3948, 0.6514], ["O", 0.5811, 0.8866, 0.4583], ["O", 0.3044, 0.6018, 0.4462], ["O", 0.7051, 0.4225, 0.8652], ["Sn", 0.005, 0.7275, 0.4971], ["O", 0.4797, 0.2005, 0.4051], ["Sn", 0.2074, 0.0956, 0.2706], ["O", 0.0158, 0.903, 0.52], ["O", 0.933, 0.8313, 0.6473], ["O", 0.6479, 0.62, 0.7267], ["O", 0.4055, 0.4793, 0.5277], ["O", 0.7838, 0.2452, 0.5612], ["O", 0.4072, 0.8559, 0.7336], ["O", 0.3199, 0.1711, 0.5058], ["Sn", 0.6422, 0.0537, 0.2774], ["O", 0.8289, 0.0474, 0.5236], ["Sn", 0.696, 0.2992, 0.6198], ["O", 0.4407, 0.7261, 0.3414], ["O", 0.111, 0.401, 0.3774], ["O", 0.4097, 0.2212, 0.2884], ["Sn", 0.9662, 0.2459, 0.5592], ["O", 0.1688, 0.2326, 0.8074], ["Sn", 0.8947, 0.4966, 0.7215], ["O", 0.0751, 0.9381, 0.7712], ["Sn", 0.2312, 0.1398, 0.7562], ["O", 0.4093, 0.315, 0.8654], ["O", 0.9113, 0.3946, 0.7879], ["O", 0.8787, 0.8573, 0.2239], ["Sn", 0.4385, 0.9538, 0.805], ["O", 0.6778, 0.7365, 0.5169], ["O", 0.726, 0.9019, 0.7044], ["O", 0.5948, 0.43, 0.3483], ["Sn", 0.5834, 0.7493, 0.7602], ["O", 0.8724, 0.7349, 0.4419], ["O", 0.0586, 0.6142, 0.6712], ["Sn", 0.9982, 0.4353, 0.4326], ["O", 0.5437, 0.5271, 0.25], ["Sn", 0.3279, 0.5397, 0.3759], ["O", 0.3852, 0.6019, 0.7533], ["O", 0.5945, 0.3445, 0.5619], ["O", 0.2966, 0.932, 0.6447], ["O", 0.2612, 0.8702, 0.845], ["O", 0.8637, 0.2297, 0.4128], ["O", 0.3988, 0.3447, 0.7495], ["Sn", 0.7389, 0.593, 0.8069], ["O", 0.4618, 0.9829, 0.2397], ["Sn", 0.8939, 0.0388, 0.2441], ["O", 0.1905, 0.9154, 0.2554], ["Sn", 0.7173, 0.5767, 0.4009], ["O", 0.2089, 0.4696, 0.8389], ["O", 0.7539, 0.726, 0.3427], ["Sn", 0.0004, 0.1675, 0.3796], ["O", 0.1257, 0.4076, 0.7176], ["Sn", 0.2444, 0.6402, 0.7144], ["Sn", 0.0554, 0.3333, 0.792], ["Sn", 0.4863, 0.6843, 0.4816], ["O", 0.6482, 0.1904, 0.4684], ["Sn", 0.7114, 0.2723, 0.8152], ["O", 0.5713, 0.6496, 0.4142], ["H", 0.4651, 0.5039, 0.277], ["H", 0.4785, 0.0639, 0.2186], ["H", 0.6837, 0.2898, 0.1916], ["H", 0.2844, 0.9248, 0.2569], ["H", 0.7887, 0.4754, 0.8866], ["H", 0.9474, 0.0633, 0.9073], ["H", 0.5015, 0.3722, 0.8808], ["H", 0.4599, 0.1715, 0.8565]]}, "structure_after_r2scan": {"lattice_angstrom": [[11.0, 0.0, 0.0], [-5.5, 9.526, 0.0], [0.0, 0.0, 25.238]], "sites_fractional": [["Mo", 0.0694, 0.5905, 0.0437], ["S", 0.7369, 0.2578, 0.9822], ["S", 0.7364, 0.2572, 0.1051], ["Mo", 0.2355, 0.9235, 0.0435], ["S", 0.9024, 0.5905, 0.9823], ["S", 0.9028, 0.5911, 0.1059], ["Mo", 0.0698, 0.0902, 0.0442], ["S", 0.7365, 0.7583, 0.9817], ["S", 0.7347, 0.756, 0.1055], ["Mo", 0.2358, 0.4236, 0.0434], ["S", 0.9021, 0.0922, 0.9838], ["S", 0.9033, 0.0901, 0.1064], ["Mo", 0.4023, 0.7572, 0.0431], ["S", 0.0687, 0.4234, 0.9819], ["S", 0.0707, 0.4249, 0.106], ["Mo", 0.4025, 0.2574, 0.0435], ["S", 0.0691, 0.9237, 0.9819], ["S", 0.0695, 0.9234, 0.106], ["Mo", 0.569, 0.5909, 0.0431], ["S", 0.2351, 0.2563, 0.9817], ["S", 0.2368, 0.2578, 0.1056], ["Mo", 0.7352, 0.9235, 0.0442], ["S", 0.402, 0.5901, 0.9812], ["S", 0.4026, 0.5908, 0.1051], ["Mo", 0.5691, 0.0904, 0.0437], ["S", 0.2351, 0.7568, 0.9815], ["S", 0.2363, 0.7573, 0.1054], ["Mo", 0.7358, 0.4242, 0.044], ["S", 0.4025, 0.0906, 0.9817], ["S", 0.4019, 0.0902, 0.1054], ["Mo", 0.9026, 0.7576, 0.0438], ["S", 0.5696, 0.424, 0.9822], ["S", 0.5687, 0.4249, 0.1055], ["Mo", 0.9034, 0.2583, 0.0445], ["S", 0.5698, 0.9244, 0.9817], ["S", 0.568, 0.9233, 0.1057], ["O", 0.3627, 0.6999, 0.6476], ["O", 0.8388, 0.9651, 0.4039], ["O", 0.6187, 0.9111, 0.8201], ["O", 0.1461, 0.7559, 0.5671], ["Sn", 0.4709, 0.0654, 0.6921], ["O", 0.1507, 0.4352, 0.6082], ["O", 0.1596, 0.6722, 0.7757], ["O", 0.4948, 0.0133, 0.5533], ["Sn", 0.6644, 0.0518, 0.5137], ["Sn", 0.7954, 0.1252, 0.6993], ["Sn", 0.833, 0.0316, 0.8295], ["O", 0.1455, 0.2173, 0.5654], ["Sn", 0.1082, 0.7959, 0.8129], ["Sn", 0.6267, 0.3819, 0.2694], ["O", 0.6413, 0.4769, 0.4716], ["O", 0.8055, 0.5577, 0.2558], ["O", 0.8268, 0.4468, 0.404], ["O", 0.0686, 0.1291, 0.4503], ["O", 0.6361, 0.0944, 0.6492], ["O", 0.9389, 0.7042, 0.8567], ["O", 0.5917, 0.2662, 0.2041], ["O", 0.5462, 0.2771, 0.669], ["O", 0.9569, 0.0071, 0.8776], ["O", 0.8024, 0.5233, 0.6519], ["O", 0.6956, 0.8933, 0.285], ["Sn", 0.8901, 0.929, 0.4766], ["Sn", 0.5466, 0.4598, 0.6863], ["O", 0.9292, 0.1516, 0.7622], ["O", 0.8475, 0.3288, 0.6834], ["O", 0.9432, 0.1681, 0.6416], ["O", 0.4153, 0.7208, 0.5522], ["Sn", 0.1435, 0.2961, 0.6644], ["Sn", 0.9409, 0.9006, 0.7214], ["O", 0.1015, 0.1425, 0.2231], ["O", 0.7167, 0.435, 0.7648], ["O", 0.6574, 0.1366, 0.76], ["Sn", 0.3862, 0.4613, 0.8193], ["O", 0.6284, 0.0295, 0.3584], ["Sn", 0.6937, 0.2308, 0.386], ["O", 0.1799, 0.1443, 0.3479], ["Sn", 0.7494, 0.7016, 0.2638], ["Sn", 0.2337, 0.2816, 0.4933], ["O", 0.3629, 0.4375, 0.3223], ["O", 0.0872, 0.6321, 0.4601], ["Sn", 0.3502, 0.8405, 0.5895], ["Sn", 0.6584, 0.5603, 0.5466], ["Sn", 0.3705, 0.5491, 0.5981], ["O", 0.9261, 0.1448, 0.3104], ["Sn", 0.9888, 0.7017, 0.6213], ["O", 0.6935, 0.2562, 0.3059], ["O", 0.8706, 0.6239, 0.5542], ["O", 0.8203, 0.8532, 0.7913], ["O", 0.5829, 0.583, 0.6179], ["O", 0.3944, 0.093, 0.7605], ["Sn", 0.5296, 0.2676, 0.4857], ["O", 0.3423, 0.3734, 0.4264], ["O", 0.1323, 0.1256, 0.7001], ["O", 0.0779, 0.3668, 0.4958], ["Sn", 0.6511, 0.8458, 0.3658], ["O", 0.9306, 0.7017, 0.7512], ["O", 0.7754, 0.1136, 0.2159], ["O", 0.5925, 0.6247, 0.8276], ["Sn", 0.3944, 0.2966, 0.3629], ["O", 0.869, 0.2252, 0.8523], ["O", 0.5675, 0.1466, 0.8574], ["O", 0.3522, 0.4063, 0.6549], ["O", 0.5952, 0.8979, 0.4615], ["O", 0.3202, 0.6114, 0.4487], ["O", 0.7299, 0.4426, 0.8667], ["Sn", 0.0194, 0.7375, 0.4972], ["O", 0.4943, 0.2109, 0.4054], ["Sn", 0.2119, 0.1026, 0.2724], ["O", 0.0321, 0.9133, 0.5199], ["O", 0.9625, 0.851, 0.6497], ["O", 0.668, 0.6359, 0.7268], ["O", 0.4267, 0.4916, 0.529], ["O", 0.8046, 0.2565, 0.564], ["O", 0.439, 0.8802, 0.7346], ["O", 0.3379, 0.18, 0.5066], ["Sn", 0.6444, 0.0564, 0.2782], ["O", 0.8461, 0.0566, 0.5257], ["Sn", 0.7147, 0.3132, 0.6208], ["O", 0.4506, 0.7348, 0.3446], ["O", 0.1229, 0.4093, 0.3797], ["O", 0.4155, 0.2294, 0.2882], ["Sn", 0.9864, 0.2541, 0.5618], ["O", 0.1889, 0.2551, 0.8113], ["Sn", 0.9079, 0.5143, 0.7209], ["O", 0.1055, 0.9586, 0.7753], ["Sn", 0.2571, 0.1619, 0.763], ["O", 0.4273, 0.3402, 0.8673], ["O", 0.9384, 0.428, 0.7877], ["O", 0.8746, 0.8597, 0.2193], ["Sn", 0.4698, 0.9755, 0.8066], ["O", 0.696, 0.7488, 0.5181], ["O", 0.7502, 0.9205, 0.7052], ["O", 0.6069, 0.4383, 0.3479], ["Sn", 0.6127, 0.7697, 0.7607], ["O", 0.887, 0.7429, 0.4421], ["O", 0.0791, 0.6321, 0.6747], ["Sn", 0.0059, 0.439, 0.4342], ["O", 0.5539, 0.5329, 0.2488], ["Sn", 0.3393, 0.5476, 0.3781], ["O", 0.4113, 0.6255, 0.7572], ["O", 0.6135, 0.3563, 0.5626], ["O", 0.3132, 0.9408, 0.6471], ["O", 0.2953, 0.9006, 0.8482], ["O", 0.8739, 0.2344, 0.4131], ["O", 0.4191, 0.3653, 0.7526], ["Sn", 0.7674, 0.6165, 0.809], ["O", 0.4595, 0.9842, 0.2445], ["Sn", 0.8969, 0.0429, 0.2423], ["O", 0.1865, 0.9175, 0.2616], ["Sn", 0.7317, 0.5861, 0.4], ["O", 0.2304, 0.4928, 0.843], ["O", 0.7683, 0.7337, 0.3411], ["Sn", 0.0108, 0.1734, 0.3798], ["O", 0.1479, 0.4275, 0.7244], ["Sn", 0.2673, 0.6586, 0.7177], ["Sn", 0.0683, 0.3506, 0.8005], ["Sn", 0.5032, 0.6951, 0.4829], ["O", 0.6624, 0.1994, 0.4699], ["Sn", 0.7426, 0.2987, 0.8167], ["O", 0.5891, 0.6614, 0.4151], ["H", 0.4772, 0.5136, 0.2754], ["H", 0.4749, 0.0623, 0.2217], ["H", 0.6805, 0.2784, 0.1917], ["H", 0.2785, 0.9229, 0.2623], ["H", 0.8029, 0.4878, 0.8934], ["H", 0.0068, 0.0889, 0.9], ["H", 0.5202, 0.395, 0.8824], ["H", 0.5041, 0.1773, 0.8709]]}, "definitions": "The barrier for holes is the channel's valence edge less the insulator's, and that for electrons is the insulator's conduction edge less the channel's. By our own rule, the glass's valence edge passes over one filled level for every 20 anions, which in oxides usually puts it 0.2 to 0.7 eV under the highest, and with nitrogen can put it further. Its conduction edge passes over up to as many empty levels that are spread over fewer than ten atoms.", "run_times": ["r²SCAN and HSE06 on the channel in our DFT code, 2 runs (3 to 12 atoms): 8 to 30 s each on 16 vCPUs (AMD EPYC, Intel Xeon).", "melt, quench and vibrations of the glass with PET-MAD, 6 runs (111 atoms): 838 to 2,584 s each on 4 vCPUs (AMD EPYC, Intel Xeon).", "r²SCAN relaxation of the glass in our DFT code, 6 runs (111 atoms): 96 to 337 s each on 16 vCPUs (AMD EPYC).", "levels of the glass in our DFT code, once with HSE06 and twice with dielectric-dependent PBE0, 6 runs (111 atoms): 281 to 1,157 s each on 16 vCPUs (AMD EPYC, Intel Xeon).", "melt and quench of the film with PET-MAD, 16 runs (132 atoms): 1,699 to 2,839 s each on 4 vCPUs (AMD EPYC).", "relaxation of the sheet on the film with PET-MAD and D3, 16 runs (168 atoms): 515 to 699 s each on 4 vCPUs (AMD EPYC).", "r²SCAN+rVV10 relaxation of the stack in our DFT code, 16 runs (168 atoms): 71 to 121 s each on 16 vCPUs (AMD EPYC, Intel Xeon)."]}